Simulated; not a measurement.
{"material": "amorphous La₅₄Ga₁₀Ti₅Te₃₁ oxide", "family": "optical oxide films and glasses", "design": {"base": "La", "second": "Ti", "second_percent": 5, "third": "Ga", "third_percent": 10, "fourth": "Te", "fourth_percent": 31}, "nominal_atomic_percent": {"Ga": 3.73, "La": 20.15, "O": 62.69, "Te": 11.57, "Ti": 1.87}, "method": "The learned potential PET-MAD-S 1.6 cooled 6 melts of about 100 atoms (starting temperature 3300 to 4000 K) at 72 to 87 K/ps, with its pressure corrected to DFT's, to 45% of their starting temperature, and then to 300 K in a few ps. r²SCAN+rVV10 then relaxed each glass's atoms and volume at 0 K. Springs kept the hot anions from pairing. So fast a quench leaves more disorder than a real glass has, and the composition may really crystallise or unmix. VASP then calculated the cells in r²SCAN+rVV10 at one k-point, without spin. A cell counts as relaxed if no force is over 0.15 eV/Å. A learned potential proposes how the ions follow a strain or a field, and directions in which it slides are pinned. That can leave one cell's modulus a fifth too high. The moduli are Voigt's averages, an upper bound. Neighbours are counted within 1.32 times the cation's usual distance to its three nearest anions, and their means are over the cations. The mean bond length averages each kind of bond's median. The formation energy is from the elements' crystals and molecules, whose runs had their own cutoff and k-meshes, with no correction. The electrons' responses are plain r²SCAN's. The spectrum is of independent electrons on a finer mesh, with the empty bands raised by HSE06's shift. Tauc's line is fitted where α is 30,000 to 200,000 per cm, and no gap is given where it ends well below the cells' lowest transitions. The index is at 633 nm, from ε∞ in a finite field, with that spectrum's dispersion.", "check_against_measurements": {"summary": "Against measurements on dense films and bulk glasses of oxides and oxynitrides, this method's mean error, and its root-mean-square error in a change, were: density 1% low and 5% (45 cases); Young's modulus 18% low and 21% (29 cases); index 1% high and 3% (34 cases); dielectric constant κ 3% low and 37% (76 cases); Tauc gap 13% low and 23% (31 cases, and 1 with no value). Over amorphous materials of all sorts, they were 1% high and 2% for 50 bond lengths, and 1% high and 13% for 53 coordination numbers. No formation energy or thermal conductivity was compared.", "properties": {"density": {"bar": "met", "least_change_taken_as_resolved": "12%"}, "Young's modulus": {"bar": "missed, with an error in a change of 21% (23% among films), against a bar of 11% and 64% for predicting no change", "least_change_taken_as_resolved": "26%"}, "refractive index": {"bar": "missed, with an error in a change of 4.1% among films, against a bar of 3.5% and 19% for predicting no change", "least_change_taken_as_resolved": "7%"}, "dielectric constant κ": {"bar": "missed, with an error in a change of 37% (45% among films), against a bar of 15% and 90% for predicting no change", "least_change_taken_as_resolved": "57%"}, "Tauc gap": {"bar": "missed, with an error in a change of 23%, against a bar of 9% and 39% for predicting no change", "least_change_taken_as_resolved": "26%"}, "mean bond length": {"bar": "missed, with an error in a change of 2.7% among films, against a bar of 2% and 22% for predicting no change", "least_change_taken_as_resolved": "4%"}, "mean coordination number": {"bar": "missed, with an error in a change of 13% (15% among films), against a bar of 10% and 69% for predicting no change", "least_change_taken_as_resolved": "17%"}}}, "known_limit": "In the comparison with measurements, five of nine films with much La or Zr had a calculated κ of 1.6 to 1.8 times the measured one, though two of LaLuO₃ had a third too little. So a rise in κ that comes from adding either may not be real.", "density_g_per_cm3": {"mean": 5.802, "standard_error": 0.052, "cells": 6}, "youngs_modulus_gpa": {"mean": 65.24, "standard_error": 3.345, "cells": 6}, "refractive_index": {"mean": 2.06, "standard_error": 0.011, "cells": 4}, "static_dielectric_constant": {"mean": 19.305, "standard_error": 1.169, "cells": 4}, "tauc_gap_ev": {"mean": 3.746, "standard_error": 0.223, "cells": 4}, "mean_coordination": {"mean": 5.777, "standard_error": 0.061, "cells": 6}, "mean_bond_length_angstrom": {"mean": 2.316, "standard_error": 0.004, "cells": 6}, "formation_energy_ev_per_atom": {"mean": -2.709, "standard_error": 0.014, "cells": 6}, "reuss_lower_bound_on_youngs_modulus_gpa": 60.538, "neighbours": {"Ga": {"O": {"number": 4.217, "median_distance_angstrom": 1.868}}, "La": {"O": {"number": 7.339, "median_distance_angstrom": 2.507}}, "O": {"Ga": {"number": 0.258, "median_distance_angstrom": 1.868}, "La": {"number": 2.362, "median_distance_angstrom": 2.507}, "Te": {"number": 0.681, "median_distance_angstrom": 1.918}, "Ti": {"number": 0.141, "median_distance_angstrom": 1.868}}, "Te": {"O": {"number": 3.71, "median_distance_angstrom": 1.918}}, "Ti": {"O": {"number": 4.818, "median_distance_angstrom": 1.868}}}, "spectrum": {"note": "Near and below the gap it includes the defect states that so fast a quench leaves.", "photon_energy_ev": [2.7, 3.2, 3.7, 4.2, 4.7, 5.2, 5.7, 6.2, 6.7], "epsilon_2": [0.0, 0.002, 0.067, 0.305, 0.744, 1.392, 2.383, 3.295, 4.092]}, "notes_on_the_results": {"remarks": ["HSE06's highest filled and lowest empty levels at Γ, which may be a defect's, lie 4.00, 3.49, 3.81, 3.01 eV apart in the cells. It puts the six levels on each side of the gap 0.91 eV further apart, on average, than r²SCAN does.", "Tauc's line is fitted to the cells' mean r²SCAN spectrum of independent electrons, raised by that much, where α is 30,000 to 200,000 cm⁻¹. α first reaches 10,000 cm⁻¹ at 3.90 eV and 100,000 cm⁻¹ at 4.95 eV.", "The cells' own indices are 2.058, 2.055, 2.090, 2.038, and those cells' mean density is 5.751 g/cm³."]}, "run_times": ["melt and quench on the learned potential PET-MAD-S 1.6 (with VASP's single points, to correct its pressure), 6 runs (99 to 102 atoms): 9,459 to 15,771 s each on 4 vCPUs (AMD EPYC).", "r²SCAN+rVV10 relaxation in VASP, 6 runs (99 to 102 atoms): 1,536 to 5,293 s each on 16 vCPUs (AMD EPYC, Intel Xeon).", "r²SCAN response to a field in VASP, 4 runs (99 to 102 atoms): 2,366 to 3,545 s each on 16 vCPUs (AMD EPYC, Intel Xeon).", "r²SCAN+rVV10 force constants in VASP, 4 runs (99 to 102 atoms): 2,055 to 4,644 s each on 16 vCPUs (AMD EPYC, Intel Xeon).", "r²SCAN+rVV10 elastic constants in VASP, 6 runs (99 to 102 atoms): 3,564 to 9,884 s each on 16 vCPUs (AMD EPYC).", "HSE06 levels in VASP, 4 runs (99 to 102 atoms): 312 to 583 s each on 16 vCPUs (AMD EPYC, Intel Xeon).", "r²SCAN optical spectrum in VASP, 4 runs (99 to 102 atoms): 1,084 to 2,172 s each on 16 vCPUs (AMD EPYC, Intel Xeon)."]}